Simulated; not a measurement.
{"material": "amorphous In₂ZnO₄", "nominal_atomic_percent": {"In": 28.57, "O": 57.14, "Zn": 14.29}, "how_its_cells_were_made": "The learned potential PET-MAD-S 1.6 cooled 6 melts of about 98 atoms (starting temperature 3000 to 3400 K) at 67 to 200 K/ps, with its pressure corrected to DFT's, to 45% of their starting temperature, and then to 300 K in a few ps. VASP, in r²SCAN+rVV10 without spin, then relaxed each glass's atoms and volume at 0 K. Springs kept the hot anions from pairing. So fast a quench leaves more disorder than a real glass has, and the composition may really crystallise or unmix.", "cell": "Number 1 of 6. One cell's values scatter about the glass's.", "atoms_in_the_cell": {"In": 28, "O": 56, "Zn": 14}, "structure": {"method": "A learned potential's quench, last relaxed in r²SCAN+rVV10 by our DFT code.", "cubic_cell_side_angstrom": 10.793, "positions_angstrom": {"In": [[6.86, 4.03, 3.14], [10.53, 8.01, 10.34], [10.58, 2.96, 1.3], [8.35, 2.45, 8.99], [6.41, 9.8, 4.42], [5.42, 6.64, 1.88], [2.67, 2.96, 9.21], [8.11, 9.89, 7.27], [0.16, 9.87, 2.23], [7.93, 5.93, 10.73], [5.96, 1.64, 6.4], [2.95, 1.12, 5.95], [5.45, 0.82, 9.7], [1.48, 6.78, 4.58], [2.8, 8.46, 10.07], [7.76, 9.08, 1.34], [0.2, 3.49, 6.58], [2.69, 0.51, 0.62], [0.09, 4.9, 9.56], [2.45, 4.07, 3.33], [10.57, 0.33, 9.76], [7.54, 1.44, 1.24], [8.8, 1.34, 4.25], [2.98, 6.04, 7.9], [6.36, 6.9, 7.56], [2.54, 5.58, 0.7], [7.52, 6.96, 4.4], [9.98, 6.77, 6.96]], "O": [[9.14, 3.08, 5.46], [5.86, 2.32, 2.28], [5.79, 5.85, 3.84], [3.18, 7.82, 4.03], [6.95, 5.5, 9.0], [4.16, 10.01, 10.16], [6.19, 3.4, 5.09], [1.41, 3.82, 0.08], [6.86, 10.56, 0.1], [9.74, 9.83, 0.49], [4.79, 5.7, 6.82], [7.6, 0.48, 5.71], [10.1, 8.9, 6.87], [4.0, 2.06, 10.64], [1.73, 9.19, 1.04], [3.89, 4.71, 9.49], [9.18, 7.39, 1.04], [5.59, 8.26, 5.9], [10.47, 0.08, 4.04], [1.29, 5.82, 2.52], [7.79, 10.74, 2.83], [0.45, 3.33, 3.27], [8.14, 8.76, 5.18], [2.98, 2.12, 3.98], [6.52, 8.28, 2.93], [0.91, 9.31, 9.2], [1.51, 6.66, 10.0], [2.93, 5.11, 5.04], [3.71, 7.36, 0.98], [0.02, 8.11, 3.55], [8.59, 5.55, 3.28], [1.58, 4.37, 7.99], [7.23, 8.52, 8.51], [6.57, 7.6, 0.32], [4.92, 0.43, 4.96], [0.99, 1.77, 5.88], [2.78, 10.07, 6.75], [9.68, 4.8, 0.54], [1.49, 7.18, 6.81], [6.5, 4.91, 1.21], [0.93, 1.08, 1.76], [3.87, 4.55, 1.9], [9.7, 6.61, 9.02], [3.81, 10.58, 2.21], [6.63, 2.54, 10.27], [9.73, 3.77, 8.22], [8.61, 2.71, 2.64], [1.64, 1.19, 9.63], [9.1, 0.6, 8.32], [6.82, 3.05, 7.68], [3.99, 2.54, 7.11], [7.98, 6.08, 6.32], [10.75, 5.43, 5.5], [9.37, 1.84, 10.79], [5.77, 0.05, 7.8], [4.13, 7.8, 8.52]], "Zn": [[5.08, 3.43, 0.8], [4.46, 6.8, 5.04], [10.01, 9.18, 4.94], [5.78, 8.81, 9.85], [5.66, 4.12, 8.93], [9.81, 4.34, 4.1], [4.49, 9.33, 7.16], [7.7, 4.15, 6.32], [1.06, 1.51, 3.83], [4.43, 4.07, 5.8], [3.2, 8.78, 2.42], [1.25, 9.12, 7.27], [10.2, 6.23, 2.2], [4.55, 1.24, 3.18]]}}, "density": {"method": "The volume that VASP's r²SCAN+rVV10 gave after the learned potential's quench.", "known_error": "It was 4% from the measured density (root mean square) in 45 oxide glasses and dense films.", "g_per_cm3": 6.64}, "thermal_conductivity": {"method": "Calculated by the harmonic theory of Allen and Feldman, in r²SCAN+rVV10 without spin, by our plane-wave PAW DFT code. That relaxed the cell's atoms again at its volume, to 0.003 eV/Å, and found its force constants by perturbation theory, at 500 eV and Γ. They were interpolated to 4×4×4 wavevectors, with the long-ranged forces of the Born charges. A mode's diffusivity sums its couplings to the others by the heat flux, and we gave that sum's delta function a Gaussian's standard deviation of 0.97 meV, which is four spacings of the lower half of the modes. The modes have Bose–Einstein statistics, and the structure is frozen at every temperature. Anharmonicity, the long free paths of sound waves, any electrons' heat and a film's interfaces are left out.", "known_error": "It usually reads low, and it failed its check on films. For about 55 bulk oxide glasses at room temperature, it gave a median 0.8 of the measured value, and 0.65 to 1.1 for eight in ten. About a quarter of those were measured as diffusivities, which we multiplied by our own heat capacities. For 19 oxide and nitride films the median was 0.8 too, but that range was 0.5 to 1.6, and it predicted the changes between one laboratory's films no better than assuming none. In–Zn and In–Ga–Zn oxides read 0.45 to 0.75, and no oxide of Hf or Zr could be checked. Other temperatures are nearly unchecked, and the cold values can be much lower still, as Si₃N₄'s was at 100 K.", "at_300_k_w_per_m_k": 0.804, "along_x_y_and_z_at_300_k_w_per_m_k": [0.759, 0.882, 0.771], "by_temperature_w_per_m_k": {"100 K": 0.458, "150 K": 0.598, "200 K": 0.694, "250 K": 0.76, "300 K": 0.804, "400 K": 0.857, "500 K": 0.884, "600 K": 0.901}}, "dielectric_response": {"method": "Perturbation theory in r²SCAN+rVV10 by our DFT code, on a shifted 2×2×2 mesh, with the ions' part from the harmonic modes at Γ. One soft mode can dominate that part in a cell.", "known_error": "These weren't themselves checked against measurements. In 356 oxide cells both constants were a median 2% above those of a method in VASP, whose static constant erred by about 25% against measured oxides. That one was 1.6 to 1.8 times too high for five of nine films with much La or Zr, and only 0.4 to 0.6 of the four highest measured constants, those of Nb₂O₅, SrTa₂O₆, LaLuO₃ and a bismuth borate.", "electronic_dielectric_constant": 4.61, "static_dielectric_constant": 17.4, "mean_born_charges_e": {"In": 3.24, "O": -2.16, "Zn": 2.16}}, "notes_on_the_results": {"remarks": ["2 of the 6 melts showed Bragg peaks at first, and ended amorphous only when cooled again, faster."]}, "run_times": ["r²SCAN+rVV10 relaxation, perturbation theory with a field and Allen–Feldman sums in our DFT code (98 atoms): 635 s on 16 vCPUs (AMD EPYC)."]}